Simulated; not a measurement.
{"formula": "Mg2SnS4", "space_group": "Pnma", "property": "point defect", "of": {"defect": "Mg vacancy", "site": ["Mg", "4c", 0.2306, 0.25, 0.4987]}, "method": {"name": "HSE06 supercell at one k-point, with the atoms held where r²SCAN left them after a search in PBEsol, and corrected for its size", "program": "VASP 6.6.1, with our DFT code for the band gap and the permittivities, and pydefect 0.10.1 for the correction"}, "notes": ["VASP then ran HSE06 on seven of the defect's structures and on the perfect cell, with the atoms held. Those are the states that were stable in r²SCAN or might become so, and the hybrid hasn't tested any other charge. The valence-band top is the perfect cell's highest level, moved by r²SCAN's step from its k-point to the true top, and the gap of 3.2 eV is HSE06's by our DFT code. These values leave out spin–orbit coupling, which hardly changes the ground state's gap.", "The remaining notes are on the crystal's structure and ground state.", "The gap in r²SCAN is typically 20 to 30% too narrow, by our tests."], "caution": "Some of these results are doubtful; see the notes after them.", "structure": {"cell": {"a": 13.011, "b": 7.541, "c": 6.242}, "sites": [["Mg", "4a", 0, 0, 0], ["Mg", "4c", 0.2306, 0.25, 0.4987], ["Sn", "4c", 0.41, 0.25, 0.9247], ["S", "4c", 0.0752, 0.25, 0.7511], ["S", "4c", 0.4078, 0.25, 0.3036], ["S", "8d", 0.1683, 0.5041, 0.2428]], "relaxed_in": "r²SCAN", "starting_structure": "a calculated one from the Materials Project"}, "values": {"host_band_gap_eV": 3.24, "stable_charges": [4, 2, 0, -2], "further_charges_may_be_stable": true, "transition_levels": [{"charges": "+4/+2", "above_valence_band_eV": null, "below_conduction_band_eV": null}, {"charges": "+2/0", "above_valence_band_eV": 0.89, "below_conduction_band_eV": 2.35}, {"charges": "0/-2", "above_valence_band_eV": 1.39, "below_conduction_band_eV": 1.85}]}, "ground_state": {"method": "r²SCAN", "program": "our DFT code", "energy_above_hull_meV_per_atom": 10, "magnetic_order": "none"}, "notes_on_the_results": {"notes": ["Charges from +4 to −2 were calculated, in a supercell of 56 atoms whose images lie 9.8 Å apart. There, at one mean-value k-point, away from Γ, VASP relaxed 56 defect structures with PBEsol, and then, with r²SCAN, the best at each charge that the defect held. A relaxation stops, often at its first step in the second functional, once it is predicted to gain under 4 meV more in the first or 8 meV in the second, and that gain is counted. One that runs out of steps may have up to 50 meV left. The size correction (after Kumagai and Oba) uses a static permittivity of 9.5 to 10.8 by axis. Of two sites it is on the one that is lowest at a charge of −2, by 0.18 eV in PBEsol. Its other charges were started only there, and on another site its levels may differ.", "A hybrid can put a charge's structures and spins in another order than r²SCAN does, and tends to favour bonds between anions. So any other one that r²SCAN had relaxed was to be repeated too, if by r²SCAN's differences of energy it would come within 0.2 eV of being stable in HSE06, within 0.5 eV at a charge that HSE06 hadn't yet run, or within 0.8 eV where it has more such bonds than r²SCAN's choice. None came so near.", "As the Fermi level rises through the gap, the defect's charge goes from +4 to +2, then 0, then −2. (+2/0) lies 0.89 eV above the valence-band top and 2.35 eV below the conduction-band bottom. It takes more than one electron at once, and there the charge +1 lies at most 0.89 eV higher (which is what a free hole adds to the charge of 0), so the size of any negative U isn't known. (0/−2) lies 1.39 eV above the valence-band top and 1.85 eV below the conduction-band bottom. It takes more than one electron at once (negative U), and there the charge −1 lies 0.52 eV higher.", "At a charge of −2, its 6 nearest S (at first 2.56 to 2.74 Å away) move by up to 0.2 Å outwards and 0.1 Å inwards. At a charge of 0, one S atom nearby moves 1.0 Å towards the site, and then has 1 S at 2.06 Å and 1 Sn at 2.47 Å, while one other S atom moves 0.9 Å towards the site. At a charge of +2, one S atom nearby moves 2.2 Å, into the empty site, and then has 2 S at 2.05 to 2.11 Å. At a charge of +4, one S atom nearby moves 3.3 Å, into the empty site, and then has 3 S at 2.06 to 2.16 Å.", "At a charge of +1 and 0 at least one starting structure didn't settle, or rearranged the whole cell, and is left out. At a charge of 0 or above, the vacancy's holes can bond the anions around it in many ways. So further starting structures brought those anions together, or moved one towards the empty site. The most promising new structures, if any, were also relaxed in r²SCAN, and count where it finds them clearly lower. A still lower one isn't ruled out. That near the valence-band top, and at so high a charge, (+4/+2) may not lie in the gap at all, given the error of the correction for the cell's size.", "At a charge of +4 it has in effect become S on Mg's site beside a vacancy of S. No barrier to that change was calculated, so a plain vacancy may persist, with other levels. Only the nearest neighbours are listed, so longer bonds may be left out.", "The study in r²SCAN has these doubts, which the hybrid hasn't tested. With the Fermi level at the valence-band top, Sn on Mg's site and a distant vacancy of Sn together cost 2.5 eV less, so there this vacancy may turn into such a pair.", "HSE06 often makes so wide a gap too narrow, by a few tenths of an eV or, in the widest, by over 2 eV, so levels may lie further from one edge or both than is given, and one just inside the true gap may be missed.", "Separate calculations, on this crystal or similar ones, suggest that, at a charge of +4 or +3, the vacancy may have a lower structure than this search found. So the values that this is estimated to change most aren't given, and others may be off by some tenths of an eV. The other values and notes are for the structures that were found, which may persist behind a barrier that wasn't calculated.", "At one or more charges, the potentials at the distant atoms, on which the correction for the supercell's size is aligned, disagree among themselves. So that correction is unusually uncertain there, and the values that it's likeliest to spoil aren't given."], "on_the_method": {"known_error": "This sort of defect wasn't checked systematically, but donors' levels deeper than 0.1 eV were 0.3 eV from measured ones on average, and anion vacancies' 0.5 eV."}}, "run_times": {"this_property": ["Our DFT code, r²SCAN single point (28 atoms, 18 k-points): 11 s on 4 vCPUs (AMD EPYC).", "Our DFT code, HSE06 single point (28 atoms, 18 k-points): 98 s on 32 vCPUs (Intel Xeon).", "Our DFT code, r²SCAN single point with band energies (28 atoms, 32 k-points, bands at 4 k-points): 16 s on 4 vCPUs (AMD EPYC).", "Our DFT code, r²SCAN DFPT Γ-point phonons, permittivity and Born charges with their ground state (28 atoms, 24 k-points, further k-points of its own for the field's response): 2.8 min on 16 vCPUs (AMD EPYC).", "pydefect, finite-size charge corrections, 62 runs: 2 to 5 s each on 4 vCPUs, summing to 3.1 min.", "Its runs, timed or not, include those on the perfect crystal, and the semilocal search for the defect's structures."]}}